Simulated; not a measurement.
{"formula": "KAmSe2", "space_group": "R-3m", "property": "magnetic ground state among collinear orders", "method": {"name": "r²SCAN+rVV10", "program": "dft", "known_error": "On compounds of Ce, Yb and the actinides in our tests, it told rightly whether a magnet has a net moment or is an antiferromagnet in 29 of 41, and gave moments to 30 of 43 that have no magnetic order."}, "notes": ["The moments are spins alone, and a site's is that within a sphere whose radius is about 0.4 of its atom's shortest bond.", "The values with spin–orbit coupling rest on a further run, with no atom moved and the spins started along c. All the others leave it out.", "The polarisation is averaged over about 0.1 eV.", "Nearly all the compounds of Am from which the hull is built are copies of like elements' compounds, so a missing competing phase is likelier than usual.", "A partly filled 5f shell has several states in r²SCAN, and a calculation can end in one that is up to 0.1 eV per atom above the lowest, with another gap and another ranking of the magnetic orders. In our tests against measurement, r²SCAN bound trivalent americium too weakly, by about 0.8 eV for each Am atom, and tetravalent by 0.4. So it can make americium divalent where it really isn't.", "The moments on americium are the spins alone, without the orbital moment. In trivalent americium, the usual kind, the orbital moment cancels the spin, so americium may really have no moment.", "r²SCAN+rVV10 can give a metal moments that are too large, or that the real one lacks, and can choose the wrong order."], "caution": "Some of these results are doubtful; see the notes after them.", "structure": {"cell": {"a": 4.308, "c": 22.326}, "sites": [["K", "3a", 0, 0, 0], ["Am", "3b", 0, 0, 0.5], ["Se", "6c", 0, 0, 0.236]], "relaxed_in": "r²SCAN+rVV10", "starting_structure": "a guess, made by putting other elements into another crystal's structure, with its cell estimated from like compounds, by learned potentials and a fit to DFT's volumes"}, "values": {"magnetic_order": "ferromagnetic", "kind_of_order_is_decided_in_this_method": false, "net_moment_μB_per_formula_unit": 6.0, "magnetisation_T": 0.58, "site_moments_μB": {"Am": 6.01, "Se": -0.14}, "spin_polarisation_at_fermi_level_percent": 100, "whole_band_gap_of_the_insulating_spin_eV": 3.31, "with_spin_orbit": {"sizes_of_spin_moments_μB": {"Am": 5.79}, "net_spin_moment_μB_per_formula_unit": 5.85}, "without_it_on_the_same_k_points": {"sizes_of_spin_moments_μB": {"Am": 6.01}, "net_spin_moment_μB_per_formula_unit": 6.0}, "list_of_orders": [{"order": "parallel spins", "energy_meV_per_magnetic_atom": 0}, {"order": "spins opposed in none of the Am–Am pairs at 4.31 Å, none at 7.46 Å and all at 7.85 Å", "energy_meV_per_magnetic_atom": 1.8}, {"order": "spins opposed in 1/3 of the Am–Am pairs at 4.31 Å, 2/3 at 7.46 Å and 1/6 at 7.85 Å", "energy_meV_per_magnetic_atom": 46}, {"order": "spins opposed in 2/3 of the Am–Am pairs at 4.31 Å, 2/3 at 7.46 Å and 2/3 at 7.85 Å", "energy_meV_per_magnetic_atom": 69}]}, "ground_state": {"method": "r²SCAN+rVV10", "program": "dft", "energy_above_hull_meV_per_atom": 0}, "notes_on_the_results": {"notes": ["By their coarse meshes of k-points, the list's energies can be several meV off.", "The magnetic order is undecided, since the lowest states are too close to rank with confidence. One of them has opposed spins and no net moment, and the values are for another.", "This is the lowest state found from ten collinear starts. The list's distances and energies, per Am, are from rougher runs with fewer k-points, on the structure relaxed from parallel spins. With the full k-points, and relaxed only where that promised a gain, the best other state lies 1.1 meV per Am higher. The list leaves out further states, from +69 up.", "It is a half-metal, with its gap in the minority spin. r²SCAN puts the filled 5f levels of americium too high and the empty ones too low, which can close a gap, and then makes its magnetic order and spin polarisation unreliable."]}}